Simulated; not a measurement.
{"material": "amorphous SiO₂/largely crystalline HfO₂ with an oxide layer of 75% Sc and 25% Be", "family": "dipole layers between amorphous silica and largely crystalline hafnia", "design": {"dopant": "Be", "codopant": "Sc", "share": 75}, "added_cations_1e14_per_cm2": {"Be": 1.81, "Sc": 5.44}, "method": "Learned potentials made this structure. NEP89 quenched the two films, and PET-MAD relaxed them, and then, with every mass set to 25 u, melted the middle of the stack at 5000 K, held it at 3200 K for 4.5 ps, cooled it to 1400 K in 9 ps and then to 100 K, and relaxed it. r²SCAN at 500 eV (PAW, Γ point, dipole correction) then relaxed it for up to 12 steps, towards 0.12 eV/Å. Atoms tagged 0 stayed where the potentials put them, and those tagged 2 moved as one body. The undoped stacks' and crystalline oxides' values were calculated beforehand in the DFT code, with the same PAW files. A threshold shift is the vacuum step of a blank, which is the same stack with a layer of HfO₂, less this stack's.", "check_against_measurements": "This method missed its check: for six elements, differences between mean shifts were 0.32 V off, where 0.25 was allowed and predicting no change gives 0.44. That supports a large change's direction, and not its size. The other quantities are unchecked. No measured shift was compared for Be. Measured with Sc alone, in other stacks: −0.05 V for a whole film of its oxide, with fixed charge taken out (Adachi et al., ECS Transactions 11(4), 157, 2007).", "limits": "There is no silicon channel, gate metal or fixed charge, and the layer was put at the interface by hand. The potentials have no explicit long-range electrostatics. PET-MAD's energies favour large dipoles more than r²SCAN's do, so it probably exaggerates differences between layers. The slab's free faces can set its gap. The melt's height is fixed by an assumed volume for each oxide, which the added thickness mostly repeats.", "note": "This is one small glass. Its step scatters from glass to glass by 0.6 to 1.2 V, depending on the layer, so only the mean of many is a prediction. A state's shares are as the DFT code divides it among the atoms, and another division would give other shares.", "zero_of_the_shifts": "The blank only adds HfO₂ to HfO₂, which should shift nothing, yet its vacuum step lies 0.26 ± 0.05 V from that of the stack with no layer, for an unknown cause. So the zero of these shifts is unsure by about that much, and those from the blank were mostly more negative than the measured ones. This layer's mean shift is negative from the blank and positive from the stack with no layer, so the calculation doesn't show which way it moves a threshold.", "threshold_shift_of_all_cells_V": {"mean": -0.103, "standard_error": 0.061, "cells": 128, "mean_from_the_stack_with_no_layer": 0.162}, "r2SCAN": {"vacuum_step_hafnia_less_silica_eV": -3.053, "slab_gap_eV": 2.15, "highest_filled_state_shares": {"Si": 0.05, "O": 0.95, "Hf": 0.0, "Be": 0.0, "Sc": 0.0}, "lowest_empty_state_shares": {"Si": 0.0, "O": 0.39, "Hf": 0.61, "Be": 0.0, "Sc": 0.0}, "threshold_shift_V": 1.078, "largest_force_left_eV_per_angstrom": 0.053, "dopants": {"Be": {"effective_coordination_number": 3.49, "oxygen_bond_angstrom": 1.605, "share_of_its_oxygens_on_Si": 0.57, "share_of_its_oxygens_on_Hf": 0.43}, "Sc": {"effective_coordination_number": 5.16, "oxygen_bond_angstrom": 2.089, "share_of_its_oxygens_on_Si": 0.67, "share_of_its_oxygens_on_Hf": 0.37}}, "Si_O_Si_bridges": 39, "oxygens_on_one_Si": 18, "O_O_bonds": 0}, "structure_from_the_learned_potentials": {"cell_angstrom": [10.5, 10.5, 29.0], "elements": "Si Si O O O Si O Si Si O O Si O O Si O O O O O O Si O O Si Si Si Si O O O Si O O O O Si O Si O O O O O Si O O O Si O O Si O Si O O Si O O O Si O Si O O O O O Si O Si O O O O Hf O Hf O Hf O O Hf O Hf Hf O O Hf O O O Hf O Hf O Hf O O O Hf O Hf O Hf Hf O Hf O O O O O O O O O O O O Hf O O O O Hf Hf O O Hf O O O Hf Hf Hf O Hf O O Hf O O O O O Be Sc O O O O O O O Sc Sc Sc O Sc Be O Sc", "tags": "0110110001000111101101101011110110011101111111001001001110100000110001002121111122221222211212122111112211122121112121212212121212222122211122111111111111111111111", "positions_angstrom": [[5.265, 9.789, 6.496], [7.867, 5.506, 9.431], [0.436, 9.434, 17.921], [4.364, 3.748, 6.9], [8.281, 7.961, 12.707], [3.112, 5.888, 12.829], [2.082, 4.79, 7.551], [4.171, 7.804, 8.509], [0.012, 1.104, 7.223], [2.648, 1.307, 13.045], [4.382, 6.175, 8.228], [0.307, 8.926, 6.231], [2.952, 1.602, 7.706], [6.209, 10.076, 15.031], [8.029, 8.724, 11.315], [9.892, 1.927, 11.718], [0.451, 3.798, 13.708], [5.263, 8.869, 7.873], [9.593, 4.528, 11.716], [9.811, 0.301, 13.765], [6.665, 4.502, 9.021], [4.636, 8.319, 11.586], [1.836, 2.932, 9.425], [0.81, 10.486, 6.334], [9.95, 0.356, 12.13], [8.231, 9.89, 6.468], [5.05, 8.843, 14.778], [8.772, 3.107, 11.831], [3.488, 4.243, 13.032], [9.164, 8.438, 15.297], [0.596, 0.721, 8.721], [0.208, 5.11, 12.757], [6.796, 10.107, 17.61], [3.448, 6.298, 5.86], [4.139, 8.991, 5.57], [6.347, 8.48, 11.129], [2.498, 0.188, 11.834], [7.57, 2.851, 10.735], [2.056, 1.378, 9.039], [5.377, 8.202, 13.33], [8.997, 8.224, 10.087], [8.501, 0.552, 15.785], [7.563, 5.961, 10.9], [6.008, 4.817, 13.16], [9.15, 6.861, 14.745], [5.28, 2.354, 13.532], [1.498, 8.148, 5.44], [10.365, 4.466, 9.027], [6.948, 0.447, 16.21], [6.758, 9.815, 5.809], [2.825, 8.132, 7.651], [6.172, 3.239, 9.927], [8.307, 6.558, 8.32], [2.994, 7.885, 6.043], [4.075, 8.214, 10.032], [2.789, 0.679, 10.301], [5.005, 3.653, 12.661], [8.932, 0.849, 6.859], [4.19, 6.674, 11.893], [9.318, 9.075, 5.542], [3.603, 5.219, 7.121], [0.397, 2.699, 7.112], [4.455, 2.186, 7.507], [5.073, 0.924, 6.67], [5.072, 3.538, 11.067], [10.202, 6.376, 13.629], [5.297, 2.321, 8.906], [10.45, 8.149, 7.649], [1.056, 3.74, 8.221], [0.907, 10.227, 11.794], [9.045, 8.014, 8.479], [8.076, 9.159, 7.901], [2.094, 5.65, 23.5], [2.176, 7.04, 19.836], [9.09, 5.65, 23.497], [5.577, 8.28, 17.98], [9.383, 7.032, 19.362], [3.829, 5.596, 19.467], [2.022, 4.852, 16.042], [7.159, 0.543, 19.446], [9.083, 2.841, 23.556], [2.089, 0.4, 23.506], [0.341, 1.692, 23.134], [0.345, 0.438, 21.551], [9.046, 3.512, 17.973], [9.096, 9.529, 22.037], [9.095, 0.401, 23.508], [0.34, 3.164, 21.748], [3.842, 6.94, 23.133], [6.058, 1.808, 16.307], [5.562, 6.939, 19.479], [5.591, 8.09, 23.56], [7.503, 6.108, 19.418], [5.587, 0.4, 23.493], [3.875, 5.702, 16.071], [7.35, 0.433, 21.55], [2.093, 4.278, 22.029], [9.148, 4.537, 19.859], [0.382, 4.486, 17.807], [0.81, 2.27, 15.75], [5.756, 3.389, 17.923], [5.628, 9.7, 19.885], [9.087, 4.275, 22.031], [7.328, 5.686, 21.55], [0.505, 5.774, 19.471], [3.822, 0.445, 19.43], [3.277, 6.463, 14.33], [5.585, 4.28, 22.033], [2.094, 2.842, 23.557], [2.328, 1.538, 18.683], [2.092, 8.092, 23.558], [7.702, 6.15, 14.488], [2.064, 9.752, 19.923], [7.605, 2.252, 18.576], [7.346, 8.41, 21.748], [3.29, 2.395, 15.836], [5.587, 5.648, 23.511], [9.004, 10.214, 19.778], [3.83, 0.431, 21.545], [2.104, 4.479, 19.931], [5.593, 9.522, 22.029], [5.584, 2.84, 23.557], [3.801, 4.194, 17.898], [3.843, 8.407, 21.74], [5.259, 7.736, 15.975], [3.837, 1.691, 23.126], [1.88, 2.992, 17.281], [3.839, 3.154, 21.732], [7.32, 4.76, 17.964], [7.341, 6.94, 23.134], [0.345, 8.41, 21.738], [0.346, 5.688, 21.546], [7.334, 3.16, 21.738], [0.368, 0.408, 19.303], [0.345, 6.944, 23.128], [2.094, 9.528, 22.031], [3.846, 5.684, 21.549], [2.172, 8.336, 18.346], [5.267, 1.72, 19.084], [5.537, 4.404, 19.843], [7.337, 1.694, 23.129], [9.097, 8.09, 23.56], [8.21, 3.037, 13.378], [8.584, 3.406, 16.014], [8.581, 10.246, 11.499], [3.599, 9.507, 12.094], [0.67, 5.624, 16.617], [6.76, 6.669, 12.635], [9.709, 6.186, 16.147], [5.498, 4.521, 16.036], [3.757, 9.76, 14.941], [7.473, 7.579, 17.91], [10.364, 2.015, 18.314], [3.838, 9.515, 17.986], [0.93, 6.907, 17.611], [2.133, 2.873, 14.196], [9.591, 2.237, 14.743], [4.465, 1.13, 14.864], [3.695, 6.886, 17.739], [9.492, 7.891, 17.457], [9.125, 9.92, 14.832], [1.626, 5.712, 12.189], [7.1, 4.222, 14.793]]}, "structure_after_r2SCAN": {"cell_angstrom": [10.5, 10.5, 29.0], "elements": "Si Si O O O Si O Si Si O O Si O O Si O O O O O O Si O O Si Si Si Si O O O Si O O O O Si O Si O O O O O Si O O O Si O O Si O Si O O Si O O O Si O Si O O O O O Si O Si O O O O Hf O Hf O Hf O O Hf O Hf Hf O O Hf O O O Hf O Hf O Hf O O O Hf O Hf O Hf Hf O Hf O O O O O O O O O O O O Hf O O O O Hf Hf O O Hf O O O Hf Hf Hf O Hf O O Hf O O O O O Be Sc O O O O O O O Sc Sc Sc O Sc Be O Sc", "tags": "0110110001000111101101101011110110011101111111001001001110100000110001002121111122221222211212122111112211122121112121212212121212222122211122111111111111111111111", "positions_angstrom": [[5.265, 9.789, 6.496], [8.126, 5.317, 9.327], [0.627, 8.983, 17.762], [4.364, 3.748, 6.9], [8.35, 7.815, 12.672], [3.254, 5.659, 12.723], [2.082, 4.79, 7.551], [4.171, 7.804, 8.509], [0.012, 1.104, 7.223], [2.765, 1.085, 13.038], [4.382, 6.175, 8.228], [0.307, 8.926, 6.231], [2.952, 1.602, 7.706], [6.315, 9.732, 14.864], [8.088, 8.598, 11.292], [10.019, 1.708, 11.697], [0.553, 3.615, 13.667], [5.263, 8.869, 7.873], [9.78, 4.256, 11.602], [9.983, 0.028, 13.699], [6.665, 4.502, 9.021], [4.742, 8.142, 11.554], [1.819, 2.927, 9.435], [0.81, 10.486, 6.334], [10.068, 0.126, 12.065], [8.231, 9.89, 6.468], [5.158, 8.506, 14.677], [8.89, 2.897, 11.712], [3.641, 4.026, 13.058], [9.358, 8.162, 15.201], [0.596, 0.721, 8.721], [0.363, 4.87, 12.626], [6.936, 9.671, 17.433], [3.448, 6.298, 5.86], [4.139, 8.991, 5.57], [6.442, 8.294, 11.05], [2.6, 0.021, 11.772], [7.699, 2.702, 10.593], [2.056, 1.378, 9.039], [5.464, 7.929, 13.207], [9.089, 8.172, 10.082], [8.59, 0.25, 15.661], [7.867, 5.723, 10.85], [6.111, 4.631, 13.176], [9.341, 6.633, 14.549], [5.425, 2.099, 13.464], [1.498, 8.148, 5.44], [10.365, 4.466, 9.027], [7.042, 0.076, 16.057], [6.758, 9.815, 5.809], [2.825, 8.132, 7.651], [6.262, 3.185, 9.872], [8.307, 6.558, 8.32], [2.994, 7.885, 6.043], [4.096, 8.144, 10.042], [2.818, 0.65, 10.282], [5.152, 3.435, 12.663], [8.932, 0.849, 6.859], [4.293, 6.453, 11.769], [9.318, 9.075, 5.542], [3.603, 5.219, 7.121], [0.397, 2.699, 7.112], [4.455, 2.186, 7.507], [5.073, 0.924, 6.67], [5.221, 3.426, 11.077], [10.362, 6.21, 13.387], [5.297, 2.321, 8.906], [10.45, 8.149, 7.649], [1.056, 3.74, 8.221], [1.025, 10.002, 11.715], [9.045, 8.014, 8.479], [8.076, 9.159, 7.901], [2.266, 5.172, 23.33], [2.354, 6.571, 19.685], [9.262, 5.172, 23.327], [5.768, 7.83, 17.826], [9.562, 6.568, 19.194], [4.012, 5.124, 19.293], [2.21, 4.457, 15.869], [7.335, 0.074, 19.268], [9.255, 2.362, 23.386], [2.26, -0.079, 23.336], [0.513, 1.213, 22.964], [0.516, -0.04, 21.381], [9.212, 3.048, 17.819], [9.268, 9.051, 21.867], [9.266, -0.077, 23.338], [0.512, 2.686, 21.578], [4.014, 6.461, 22.963], [6.118, 1.401, 16.213], [5.736, 6.471, 19.318], [5.763, 7.611, 23.39], [7.672, 5.652, 19.252], [5.759, -0.079, 23.323], [4.04, 5.337, 15.865], [7.521, -0.046, 21.38], [2.264, 3.799, 21.859], [9.322, 4.069, 19.701], [0.515, 4.085, 17.607], [0.898, 1.986, 15.656], [5.909, 2.927, 17.746], [5.809, 9.222, 19.724], [9.259, 3.797, 21.861], [7.5, 5.208, 21.38], [0.676, 5.322, 19.295], [4.003, -0.017, 19.261], [3.369, 6.258, 14.227], [5.756, 3.801, 21.863], [2.266, 2.364, 23.387], [2.496, 1.041, 18.514], [2.264, 7.614, 23.389], [7.895, 5.921, 14.337], [2.242, 9.278, 19.77], [7.78, 1.774, 18.4], [7.518, 7.932, 21.578], [3.396, 2.011, 15.734], [5.759, 5.169, 23.341], [9.182, 9.733, 19.613], [4.002, -0.048, 21.375], [2.257, 3.992, 19.749], [5.764, 9.043, 21.86], [5.756, 2.362, 23.387], [3.959, 3.72, 17.773], [4.015, 7.928, 21.57], [5.427, 7.36, 15.821], [4.008, 1.212, 22.956], [2.038, 2.572, 17.196], [4.011, 2.676, 21.562], [7.485, 4.305, 17.826], [7.513, 6.461, 22.965], [0.516, 7.932, 21.568], [0.518, 5.209, 21.376], [7.506, 2.682, 21.568], [0.552, -0.059, 19.141], [0.516, 6.465, 22.958], [2.265, 9.05, 21.861], [4.018, 5.205, 21.379], [2.357, 7.875, 18.191], [5.449, 1.256, 18.959], [5.707, 3.94, 19.702], [7.509, 1.215, 22.959], [9.269, 7.611, 23.39], [8.311, 2.845, 13.254], [8.703, 3.049, 15.886], [8.627, 10.121, 11.511], [3.754, 9.397, 12.072], [0.834, 5.218, 16.428], [6.931, 6.405, 12.466], [9.931, 5.865, 15.905], [5.659, 4.168, 15.93], [3.854, 9.389, 14.909], [7.657, 7.132, 17.755], [10.564, 1.602, 18.242], [4.019, 9.048, 17.844], [1.112, 6.456, 17.466], [2.24, 2.698, 14.168], [9.724, 1.972, 14.557], [4.487, 0.775, 14.64], [3.877, 6.429, 17.58], [9.686, 7.47, 17.288], [9.287, 9.65, 14.754], [1.798, 5.414, 12.062], [7.307, 4.025, 14.71]]}, "run_times": ["melt and quench of 2 cells with the learned potential PET-MAD, 64 runs (163 atoms): 2,626 to 5,977 s each on 4 vCPUs (AMD EPYC, Intel Xeon).", "r²SCAN relaxation, 128 runs (163 atoms): 97 to 1,027 s each on 16 vCPUs (AMD EPYC, Intel Xeon).", "HSE06 single point, 4 runs (163 atoms): 608 to 987 s each on 16 vCPUs (AMD EPYC, Intel Xeon)."]}